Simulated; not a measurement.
{"formula": "NiRu2Ir6", "space_group": "C2/m", "property": "Mössbauer parameters", "of": {"nucleus": "193Ir"}, "method": {"name": "r²SCAN", "program": "dft", "known_error": "These runs use's own PAW data, which differ from the ground state's."}, "notes": ["Spin–orbit coupling is left out, which can move the gradients at and beside Ir. In our tests it moved some heavy elements' by next to nothing, and Bi's in Bi₂Se₃ by over half.", "Where the asymmetry is near 1, the signs and Vzz's axis say little."], "values": {"sites": {"Ir1": {"isomer_shift_mm_per_s": 0.36, "quadrupole_splitting_mm_per_s": 0.69, "Vzz_1e21_V_per_m2": 4.39, "asymmetry": 0.34, "Vzz_axis": "along c (along its bonds to Ir and Ni)"}, "Ir2": {"isomer_shift_mm_per_s": 0.46, "quadrupole_splitting_mm_per_s": -0.38, "Vzz_1e21_V_per_m2": -2.49, "asymmetry": 0.02, "Vzz_axis": "along its bonds to Ir and Ru"}, "Ir3": {"isomer_shift_mm_per_s": 0.64, "quadrupole_splitting_mm_per_s": 0.6, "Vzz_1e21_V_per_m2": 3.5, "asymmetry": 0.84, "Vzz_axis": "at 56° to its shortest bond (to Ru)"}}, "mean_isomer_shift_mm_per_s": 0.49}, "structure": {"cell": {"a": 8.509, "b": 3.791, "c": 8.057, "beta": 108.5}, "sites": [["Ni", "2a", 0, 0, 0], ["Ru", "4i", 0.3324, 0, 0.7813], ["Ir", "4i", 0.0004, 0, 0.3312], ["Ir", "4i", 0.3292, 0, 0.4408], ["Ir", "4i", 0.3328, 0, 0.1073]], "relaxed_in": "r²SCAN", "starting_structure": "a calculated one from the Alexandria database"}, "ground_state": {"method": "r²SCAN", "program": "dft", "energy_above_hull_meV_per_atom": 30, "magnetic_order": "none"}, "notes_on_the_results": {"notes": ["The parameters are for atoms at rest. Velocities are for the γ ray of 73 keV. The splitting has the sign of eQVzz, for the ground level's tabulated quadrupole moment Q of +751 mb (Stone, IAEA, INDC(NDS)-0833, 2021). A site's number counts its element's sites in the structure's order.", "By Löwdin's projections in the DFT code, Ir1's d orbitals hold 7.87 electrons, and dxy + dx²−y² − (dxz + dyz)/2 − dz² is −0.01, with z along the axis of Vzz; Ir2's d orbitals hold 7.83 electrons, and dxy + dx²−y² − (dxz + dyz)/2 − dz² is −0.05, with z along the axis of Vzz; Ir3's d orbitals hold 7.85 electrons, and dxy + dx²−y² − (dxz + dyz)/2 − dz² is −0.05, with z along the axis of Vzz. These counts move charge from anions to cations, so they compare only between sites with like neighbours, and to about 0.03 electron. A positive imbalance makes Vzz more positive, but uneven p orbitals, which aren't counted, often outweigh it.", "The isomer shift is against Ir metal, from the density at the nucleus by a straight line that is fitted to the measured shifts of 7 sites. So few sites make the known error itself unsure, and five of them are complex ions, which we calculated in salts of our own choice."]}, "run_times": {"this_property": ["r²SCAN single point with electric field gradients (9 atoms, 3,456 k-points): 1.8 min on 16 vCPUs (Intel Xeon).", "r²SCAN single point with electric field gradients on a coarser k-mesh as a check (9 atoms, 1,701 k-points): 3.2 min on 4 vCPUs (Intel Xeon).", "r²SCAN single point (9 atoms, 735 k-points): 21 s on 16 vCPUs (AMD EPYC).", "Together these used 48 vCPU-minutes."]}}